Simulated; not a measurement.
{"material": "amorphous Si₇₄P₁₁B₈Al₇ oxide", "family": "silicate glasses and oxynitrides", "design": {"base": "Si", "second": "B", "second_percent": 8, "third": "Al", "third_percent": 7, "fourth": "P", "fourth_percent": 11, "nitrogen": 0}, "nominal_atomic_percent": {"Al": 2.35, "B": 2.68, "O": 66.44, "P": 3.69, "Si": 24.83}, "method": "One cell of this glass, which learned potentials quenched from the melt and DFT then relaxed. One cell's values scatter about the glass's. Springs kept the hot anions from pairing. So fast a quench leaves more disorder than a real glass has, and the composition may really crystallise or unmix. VASP then calculated the cells in r²SCAN+rVV10 at one k-point, without spin. A cell counts as relaxed if no force is over 0.15 eV/Å. A learned potential proposes how the ions follow a strain or a field, and directions in which it slides are pinned. That can leave one cell's modulus a fifth too high. The moduli are Voigt's averages, an upper bound. Neighbours are counted within 1.32 times the cation's usual distance to its three nearest anions, and their means are over the cations. The mean bond length averages each kind of bond's median. The formation energy is from the elements' crystals and molecules, whose runs had their own cutoff and k-meshes, with no correction. The electrons' responses are plain r²SCAN's. The spectrum is of independent electrons on a finer mesh, with the empty bands raised by HSE06's shift. Tauc's line is fitted where α is 30,000 to 200,000 per cm, and no gap is given where it ends well below the cells' lowest transitions. The index is at 633 nm, from ε∞ in a finite field, with that spectrum's dispersion.", "check_against_measurements": {"summary": "Against measurements on dense films and bulk glasses of oxides and oxynitrides, this method's mean error, and its root-mean-square error in a change, were: density 1% low and 5% (45 cases); Young's modulus 18% low and 21% (29 cases); index 1% high and 3% (34 cases); dielectric constant κ 3% low and 37% (76 cases); Tauc gap 13% low and 23% (31 cases, and 1 with no value). Over amorphous materials of all sorts, they were 1% high and 2% for 50 bond lengths, and 1% high and 13% for 53 coordination numbers. No formation energy or thermal conductivity was compared.", "properties": {"density": {"bar": "met", "least_change_taken_as_resolved": "12%"}, "Young's modulus": {"bar": "missed, with an error in a change of 21% (23% among films), against a bar of 11% and 64% for predicting no change", "least_change_taken_as_resolved": "26%"}, "refractive index": {"bar": "missed, with an error in a change of 4.1% among films, against a bar of 3.5% and 19% for predicting no change", "least_change_taken_as_resolved": "7%"}, "dielectric constant κ": {"bar": "missed, with an error in a change of 37% (45% among films), against a bar of 15% and 90% for predicting no change", "least_change_taken_as_resolved": "57%"}, "Tauc gap": {"bar": "missed, with an error in a change of 23%, against a bar of 9% and 39% for predicting no change", "least_change_taken_as_resolved": "26%"}, "mean bond length": {"bar": "missed, with an error in a change of 2.7% among films, against a bar of 2% and 22% for predicting no change", "least_change_taken_as_resolved": "4%"}, "mean coordination number": {"bar": "missed, with an error in a change of 13% (15% among films), against a bar of 10% and 69% for predicting no change", "least_change_taken_as_resolved": "17%"}}}, "atoms_in_the_cell": {"Al": 3, "B": 3, "O": 67, "P": 4, "Si": 24}, "density_g_per_cm3": 2.427, "youngs_modulus_gpa": 74.01, "mean_coordination": 3.941, "mean_bond_length_angstrom": 1.61, "formation_energy_ev_per_atom": -2.855, "bulk_modulus_gpa": 40.305, "shear_modulus_gpa": 30.994, "failures": [], "structure_from_the_learned_potential": {"cubic_cell_side_angstrom": 11.105, "positions_angstrom": {"Al": [[4.391, 4.514, 0.715], [2.155, 9.447, 6.076], [9.316, 6.968, 0.295]], "B": [[7.904, 0.106, 9.714], [6.693, 10.088, 7.886], [5.233, 9.479, 6.197]], "O": [[8.48, 1.801, 6.374], [9.89, 7.497, 2.152], [4.573, 8.512, 5.492], [10.832, 1.023, 1.66], [1.976, 1.996, 0.427], [2.395, 0.03, 9.814], [3.952, 5.907, 5.63], [0.369, 9.782, 0.813], [6.146, 4.746, 0.703], [9.296, 10.68, 5.072], [8.861, 2.174, 2.722], [7.567, 10.464, 6.922], [10.306, 3.512, 5.898], [2.446, 10.793, 5.064], [5.705, 9.23, 7.473], [9.656, 3.247, 8.429], [1.365, 4.587, 6.709], [1.272, 3.919, 4.201], [9.019, 6.43, 9.72], [3.975, 3.941, 10.207], [10.112, 8.081, 4.601], [8.545, 10.707, 10.779], [11.084, 6.433, 7.976], [2.347, 1.444, 3.029], [5.382, 10.766, 5.754], [9.546, 8.529, 7.959], [3.877, 6.142, 0.888], [1.839, 5.395, 2.146], [3.776, 4.105, 7.764], [2.827, 6.471, 7.835], [7.12, 3.958, 2.838], [0.477, 9.727, 8.922], [8.65, 6.228, 3.992], [2.128, 7.894, 5.3], [2.202, 8.573, 10.31], [3.875, 3.244, 1.772], [3.711, 7.023, 3.35], [6.834, 10.535, 9.162], [5.707, 5.801, 7.573], [1.753, 4.713, 9.244], [0.268, 9.558, 6.192], [8.368, 1.3, 9.241], [9.035, 10.167, 2.035], [10.876, 3.724, 2.057], [4.095, 1.739, 4.904], [1.955, 7.928, 1.666], [8.074, 8.201, 0.449], [2.459, 2.373, 8.945], [7.733, 4.138, 6.751], [0.083, 1.503, 9.698], [11.043, 7.315, 11.041], [6.629, 6.018, 5.214], [6.557, 6.294, 2.685], [8.484, 5.477, 1.22], [4.128, 0.687, 1.067], [5.174, 10.987, 3.239], [0.133, 10.163, 3.427], [6.418, 10.162, 1.104], [6.503, 1.602, 1.699], [8.382, 6.519, 7.192], [2.729, 9.507, 7.713], [7.124, 8.307, 4.125], [9.963, 0.05, 7.541], [6.66, 1.72, 4.306], [1.518, 2.014, 5.684], [9.487, 2.717, 0.093], [10.979, 5.9, 3.761]], "P": [[7.14, 5.099, 1.77], [9.942, 6.989, 3.527], [3.008, 3.791, 9.08], [7.177, 6.861, 4.034]], "Si": [[9.057, 3.208, 6.903], [2.876, 6.659, 2.002], [7.274, 2.314, 2.92], [2.556, 1.222, 4.65], [10.62, 10.545, 1.942], [10.494, 9.669, 4.743], [4.116, 5.648, 7.201], [3.575, 7.338, 4.916], [1.381, 5.665, 7.911], [5.55, 0.263, 1.717], [0.815, 3.481, 5.672], [7.976, 9.715, 0.853], [10.022, 2.414, 1.609], [1.059, 8.353, 0.38], [7.123, 5.633, 6.759], [2.08, 9.692, 9.158], [8.777, 0.254, 6.457], [1.656, 1.417, 10.066], [10.595, 9.697, 7.717], [3.094, 1.85, 1.625], [9.514, 6.926, 8.316], [9.693, 2.173, 9.673], [0.684, 4.695, 2.952], [5.342, 0.754, 4.581]]}}, "structure_relaxed_by_dft": {"cubic_cell_side_angstrom": 11.072, "positions_angstrom": {"Al": [[4.383, 4.498, 0.707], [2.162, 9.4, 6.048], [9.299, 6.927, 0.3]], "B": [[7.878, 0.101, 9.694], [6.671, 10.039, 7.873], [5.21, 9.441, 6.185]], "O": [[8.425, 1.794, 6.362], [9.889, 7.463, 2.146], [4.535, 8.485, 5.474], [10.805, 1.022, 1.64], [1.965, 2.007, 0.42], [2.395, 0.03, 9.788], [3.924, 5.865, 5.603], [0.365, 9.752, 0.787], [6.135, 4.725, 0.704], [9.272, 10.656, 5.051], [8.843, 2.164, 2.727], [7.553, 10.404, 6.909], [10.255, 3.5, 5.854], [2.449, 10.74, 5.031], [5.685, 9.177, 7.456], [9.609, 3.253, 8.393], [1.345, 4.54, 6.724], [1.298, 3.915, 4.208], [8.98, 6.402, 9.69], [3.972, 3.898, 10.182], [10.088, 8.066, 4.584], [8.54, 10.647, 10.74], [11.047, 6.423, 7.955], [2.327, 1.44, 3.018], [5.358, 10.734, 5.752], [9.515, 8.517, 7.944], [3.866, 6.126, 0.858], [1.834, 5.392, 2.14], [3.771, 4.093, 7.743], [2.812, 6.46, 7.813], [7.106, 3.954, 2.84], [0.495, 9.695, 8.89], [8.615, 6.231, 3.979], [2.099, 7.844, 5.276], [2.215, 8.536, 10.276], [3.867, 3.242, 1.781], [3.722, 6.998, 3.329], [6.803, 10.498, 9.145], [5.684, 5.813, 7.549], [1.764, 4.706, 9.239], [0.279, 9.536, 6.175], [8.33, 1.304, 9.235], [9.013, 10.13, 2.039], [10.853, 3.718, 2.066], [4.068, 1.742, 4.907], [1.953, 7.918, 1.668], [8.053, 8.15, 0.47], [2.447, 2.366, 8.903], [7.689, 4.139, 6.699], [0.076, 1.505, 9.657], [11.022, 7.273, 10.995], [6.59, 6.043, 5.188], [6.537, 6.28, 2.666], [8.47, 5.45, 1.229], [4.11, 0.687, 1.057], [5.152, 10.968, 3.236], [0.153, 10.138, 3.409], [6.405, 10.134, 1.1], [6.487, 1.603, 1.695], [8.36, 6.514, 7.15], [2.745, 9.472, 7.679], [7.094, 8.312, 4.083], [9.937, 0.065, 7.522], [6.64, 1.722, 4.308], [1.479, 1.976, 5.667], [9.456, 2.732, 0.096], [10.944, 5.874, 3.78]], "P": [[7.123, 5.084, 1.768], [9.922, 6.967, 3.523], [3.008, 3.773, 9.056], [7.148, 6.866, 4.008]], "Si": [[9.008, 3.207, 6.866], [2.879, 6.646, 1.984], [7.257, 2.309, 2.922], [2.537, 1.209, 4.637], [10.597, 10.513, 1.926], [10.475, 9.651, 4.726], [4.099, 5.636, 7.18], [3.556, 7.3, 4.893], [1.369, 5.646, 7.901], [5.531, 0.263, 1.711], [0.802, 3.456, 5.662], [7.957, 9.67, 0.855], [9.998, 2.415, 1.608], [1.063, 8.321, 0.371], [7.091, 5.637, 6.727], [2.1, 9.657, 9.126], [8.743, 0.25, 6.439], [1.646, 1.415, 10.03], [10.57, 9.678, 7.695], [3.08, 1.852, 1.62], [9.477, 6.912, 8.29], [9.655, 2.185, 9.642], [0.695, 4.684, 2.961], [5.319, 0.759, 4.585]]}}, "run_times": ["melt and quench on the learned potential PET-MAD-S 1.6 (with VASP's single points, to correct its pressure), 6 runs (98 to 104 atoms): 6,299 to 17,530 s each on 4 vCPUs (AMD EPYC).", "r²SCAN+rVV10 relaxation in VASP, 6 runs (98 to 104 atoms): 308 to 650 s each on 16 vCPUs (AMD EPYC).", "r²SCAN response to a field in VASP, 4 runs (98 to 104 atoms): 1,362 to 2,126 s each on 16 vCPUs (AMD EPYC).", "r²SCAN+rVV10 force constants in VASP, 4 runs (98 to 104 atoms): 585 to 857 s each on 16 vCPUs (AMD EPYC, Intel Xeon).", "r²SCAN+rVV10 elastic constants in VASP, 6 runs (98 to 104 atoms): 996 to 1,556 s each on 16 vCPUs (AMD EPYC).", "HSE06 levels in VASP, 4 runs (98 to 104 atoms): 162 to 208 s each on 16 vCPUs (AMD EPYC, Intel Xeon).", "r²SCAN optical spectrum in VASP, 4 runs (98 to 104 atoms): 327 to 828 s each on 16 vCPUs (AMD EPYC, Intel Xeon).", "r²SCAN response to a field in VASP (again, by damped steps, as the Born charges had missed their sum rule), 3 runs (98 to 104 atoms): 1,257 to 3,255 s each on 16 vCPUs (AMD EPYC, Intel Xeon)."]}